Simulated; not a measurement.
{"formula": "Y6RhAl2", "space_group": "P-62m", "property": "plasma frequency and Fermi velocity", "method": {"name": "r²SCAN", "program": "The DFT code and BoltzTraP2 26.3.1", "known_error": "In our tests on 28 metals, its plasma frequencies missed the measured ones by 13% in the median and were mostly too high, most of all in the magnets Fe and FeSn, at 1.7 and 2.6 times the measured."}, "notes": ["BoltzTraP2 interpolated the bands from 90 irreducible k-points. The sums over the Fermi surface are at 300 K, without spin–orbit coupling. The plasma frequency is Drude's, unscreened. All electrons are taken to have one mean free path λ, which isn't calculated. Correlations that make electrons heavier are left out.", "These are the figures of the magnetic order that is given, and can change much with that order.", "The remaining notes are on the crystal's structure and ground state.", "r²SCAN can give a metal moments that are too large, or that the real one lacks, and can choose the wrong order."], "structure": {"cell": {"a": 8.561, "c": 3.809}, "sites": [["Y", "3f", 0.4048, 0, 0], ["Y", "3g", 0.7552, 0, 0.5], ["Rh", "1a", 0, 0, 0], ["Al", "2d", "1/3", "2/3", 0.5]], "relaxed_in": "r²SCAN", "starting_structure": "a calculated one from the Alexandria database"}, "values": {"plasma_frequency_eV": 2.52, "rms_fermi_velocity_1e5_m_per_s": 2.62, "resistivity_times_mean_free_path_1e-16_ohm_m2": 23.8, "lowest_plasma_frequency_eV": 1.53, "highest_plasma_frequency_eV": 3.78, "resistivity_times_mean_free_path_along_best_axis_1e-16_ohm_m2": 12.0, "resistivity_times_mean_free_path_along_worst_axis_1e-16_ohm_m2": 47.2, "spin_polarisation_of_current_percent": 17}, "ground_state": {"method": "r²SCAN", "program": "dft", "energy_above_hull_meV_per_atom": 46, "magnetic_order": "ferromagnetic"}, "notes_on_the_results": {"notes": ["The plasma frequency is 1.53 eV in the ab plane and 3.78 along c, with a root mean square of 2.52.", "The resistivity times λ is 47.2 × 10⁻¹⁶ Ω m² in the ab plane and 12.0 along c, with a harmonic mean of 23.8.", "The mean plasma frequency is 1.92 eV for the majority spin and 1.63 eV for the minority spin, which add in squares. In these sums the two spins have 0.66 and 0.28 states per eV and atom, with root-mean-square velocities of 2.39 and 3.09 × 10⁵ m/s. With one relaxation time, the current's spin polarisation is 17%, in favour of the majority spin."]}, "run_times": {"this_property": ["r²SCAN single point with band energies, 3 runs (9 atoms, 468 k-points, spin-polarised): from 20 s (bands at 49 k-points) to 39 s (bands at 320 k-points) on 16 vCPUs (AMD EPYC), summing to 90 s.", "BoltzTraP2, band interpolation and Boltzmann transport, 2 runs (9 atoms): 5 s (15 bands, 49 irreducible k-points) and 5 s (14 bands, 90 irreducible k-points) on 4 vCPUs (Intel Xeon).", "Together these used 25 vCPU-minutes."]}}